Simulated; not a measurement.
{"formula": "MgAuZn4", "space_group": "F-43m", "property": "Bader charges", "method": {"name": "r²SCAN, with Bader's analysis of the density", "program": "our DFT code", "known_error": "In our tests on over 100 crystals, our DFT code's and VASP's mean charges of an element differed by 0.01 e in the median, and by about 0.3 e at most, in perchlorates, where our DFT code's match a calculation with all the electrons."}, "notes": ["A Bader charge is not an oxidation state: in a salt it's usually smaller, and in an alloy it also counts how the atoms share the space.", "Our own script averages the atoms' charges, and gives any maximum of the density on a bond between two like atoms of a non-metal or metalloid to those atoms.", "Electrons between the atoms, as in an electride, count as an atom's unless the density has a maximum there.", "The values leave out spin–orbit coupling."], "values": {"mean_charges_e": {"Mg": 1.6, "Au": -1.03, "Zn": -0.14}, "mean_basin_volumes_Å3": {"Mg": 6.1, "Au": 24.9, "Zn": 15.1}}, "structure": {"cell": {"a": 7.145}, "sites": [["Mg", "4a", 0, 0, 0], ["Au", "4c", 0.25, 0.25, 0.25], ["Zn", "16e", 0.6249, 0.6249, 0.6249]], "relaxed_in": "r²SCAN", "starting_structure": "a calculated one from the Alexandria database"}, "ground_state": {"method": "r²SCAN", "program": "our DFT code", "energy_above_hull_meV_per_atom": 49, "magnetic_order": "none"}, "run_times": {"this_property": ["Our DFT code, r²SCAN single point with Bader charges (6 atoms, 1,024 k-points): 13 s on 4 vCPUs (AMD EPYC)."]}}